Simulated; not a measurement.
{"formula": "Cr4Al13Ge4", "space_group": "F-43m", "property": "orbital make-up of the electronic states", "method": {"name": "r²SCAN, with Löwdin's projections of the states", "program": "our DFT code", "known_error": "In our tests on 61 crystals, our DFT code and VASP agreed within 0.05 eV on a centre and 1 point on a share nine times in ten, but another choice of orbitals often changes a share by 10 to 60% of itself, and typically moves a centre by 0.1 eV, or by 0.3 for an early metal's d and 0.7 for a metal's p."}, "notes": ["Our DFT code projects the states on free atoms' orbitals, made orthogonal by Löwdin's method, and our own script averages over energy, so counts and shares are approximate.", "A shell's centre is the mean energy of the middle 80% of its filled states, over all its element's atoms, and its marks are the means around their 10% and 90% points. Its count includes its share of the bonds, so a formally empty shell has one too.", "Energies are from the Fermi level, and states are counted down to −17 eV. A shell may have gaps between its marks, so its centre is a mean and needn't be a level. Weight in a distant band can pull a mark far out, and the centre too.", "Densities of states are of both spins, and are converged to about 5%, except beside narrow peaks and in dips. Those at the Fermi level are averaged over about 0.1 eV, so beside a steep edge they take in its tail.", "The rest of the states lies in shells that aren't named, such as most elements' outer s, or in no orbital, as between the atoms. Most metals' empty p shells aren't projected on, so their neighbours' counts and shares take in part of that weight.", "The remaining notes are on the crystal's structure and ground state.", "r²SCAN puts the magnetic metals Cr, Fe and Co too low in energy beside many of their compounds, so one that has been made can seem unstable, most of all where that element is among its competing phases.", "r²SCAN can give a metal moments that are too large, or that the real one lacks, and can choose the wrong order."], "structure": {"cell": {"a": 10.975}, "sites": [["Cr", "16e", 0.3433, 0.3433, 0.3433], ["Al", "4a", 0, 0, 0], ["Al", "24f", 0.3139, 0, 0], ["Al", "24g", 0.5606, 0.25, 0.25], ["Ge", "16e", 0.1255, 0.1255, 0.1255]], "relaxed_in": "r²SCAN", "starting_structure": "a guess, made by putting other elements into another crystal's structure, and relaxing or resizing it with learned potentials"}, "values": {"filled_shells": {"Cr 3d": {"electrons_per_atom": 5.6, "centre_eV": -2.07, "lower_mark_eV": -4.9, "upper_mark_eV": -0.6}, "Al 3p": {"electrons_per_atom": 2.0, "centre_eV": -4.35, "lower_mark_eV": -9.5, "upper_mark_eV": -1.2}, "Ge 4s": {"electrons_per_atom": 1.2, "centre_eV": -9.44, "lower_mark_eV": -11.7, "upper_mark_eV": -3.8}, "Ge 4p": {"electrons_per_atom": 2.9, "centre_eV": -4.28, "lower_mark_eV": -7.4, "upper_mark_eV": -1.7}}, "states_at_the_fermi_level_per_eV_per_atom": 0.19, "mean_states_per_eV_per_atom_in_ranges_from_the_fermi_level": {"−1.5 to 0 eV": 0.43, "−0.3 to 0 eV": 0.15, "0 to 0.3 eV": 0.33, "0 to 1.5 eV": 0.56}, "shares_at_the_fermi_level_percent": {"Cr 3d": 45, "Al 3p": 30, "Ge 4p": 7, "Ge 4s": 2, "the rest": 16}, "states_at_the_fermi_level_per_eV_per_atom_of_its_element": {"Cr 3d": 0.44, "Al 3p": 0.09, "Ge 4s": 0.018, "Ge 4p": 0.073}}, "ground_state": {"method": "r²SCAN", "program": "our DFT code", "energy_above_hull_meV_per_atom": 103, "magnetic_order": "ferromagnetic"}, "notes_on_the_results": {"notes": ["Within 1.5 eV of the Fermi level the density of states, per eV and atom and averaged over about 0.1 eV, is highest (0.77) at +0.95 eV. Within 1.5 eV of the Fermi level it is lowest (0.13) at −0.15 eV."]}, "run_times": {"this_property": ["Our DFT code, r²SCAN single point with density of states (21 atoms, 6×6×6 k-mesh, 11×11×11 k-mesh for the density of states, spin-polarised): 57 s on 16 vCPUs (AMD EPYC)."]}}